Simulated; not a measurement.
{"formula": "NiScPa2S5", "space_group": "Cmc2_1", "property": "electric field gradients and quadrupole couplings", "method": {"name": "r²SCAN", "program": "our DFT code", "known_error": "In our tests on 74 crystals, none a known magnet or with a U, 83 quadrupole couplings lay typically 10% from the measured ones, but small ones can be far off, and in four salts with nearly degenerate d orbitals Fe's Mössbauer splittings were mostly 1.6 to 3 times too large."}, "notes": ["The gradients are for atoms at rest. Vzz is the tensor's principal value of largest size. A coupling is the size of eQVzz/h, for the isotope's tabulated quadrupole moment Q (Stone, IAEA, INDC(NDS)-0833, 2021). A site's number counts its element's sites in the structure's order.", "Spin–orbit coupling is left out, which can move the gradients at and beside Pa. In our tests it moved some heavy elements' by next to nothing, and Bi's in Bi₂Se₃ by over half.", "The gradient at Ni is less sure than the known error says. In our repeats of gradients over 0.3 × 10²¹ V/m² that passed our other checks, our DFT code's and VASP's sizes differed by over a quarter at 17 of 48 sites of Ni and 12 of 44 of Ir, against 4% of all others.", "The gradients are those of the magnetic state, whose order, uneven filling of the orbitals or slight distortion can give a site a gradient or an asymmetry that the structure's symmetry forbids. Where it makes a site's atoms differ, the largest is given. An NQR line leaves out the hyperfine field of that order, which would split it.", "The remaining notes are on the crystal's structure and ground state.", "Few compounds of Pa have been made, so a missing competing phase is likelier than usual.", "A partly filled 5f shell has several states in r²SCAN, and a calculation can end in one that is up to 0.1 eV per atom above the lowest, with another gap and another ranking of the magnetic orders. In our tests, r²SCAN's volumes for metals with moments on uranium, plutonium or americium ran from 6% too small to 15% too large.", "The ground state's moments on protactinium are the spins alone, without the orbital moments that spin–orbit coupling brings. The real moments on protactinium, and their order, may be quite different, and in many such metals they vanish.", "DFT can miss strong correlation in the 5f bands of protactinium, so the real states at the Fermi level may be quite different.", "r²SCAN can give a metal moments that are too large, or that the real one lacks, and can choose the wrong order."], "caution": "Some of these results are doubtful; see the notes after them.", "structure": {"cell": {"a": 3.665, "b": 15.814, "c": 11.587}, "sites": [["Ni", "4a", 0, 0.0547, 0], ["Sc", "4a", 0, 0.325, 0.3942], ["Pa", "4a", 0, 0.3803, 0.7174], ["Pa", "4a", 0, 0.3883, 0.0688], ["S", "4a", 0, 0.0051, 0.667], ["S", "4a", 0, 0.1602, 0.3954], ["S", "4a", 0, 0.1895, 0.0517], ["S", "4a", 0, 0.1953, 0.7343], ["S", "4a", 0, 0.4856, 0.4026]], "relaxed_in": "r²SCAN", "starting_structure": "a calculated one from the Alexandria database"}, "values": {"sites": {"Ni": {"Vzz_1e21_V_per_m2": 3.21, "asymmetry": 0.51, "isotope": "61Ni", "quadrupole_coupling_size_MHz": 12.6, "highest_NQR_line_MHz": 6.56}, "Sc": {"Vzz_1e21_V_per_m2": 0.83, "asymmetry": 0.7, "Vzz_axis": "at 77° to its shortest bond (to S)", "isotope": "45Sc", "quadrupole_coupling_size_MHz": 4.43, "highest_NQR_line_MHz": 0.9}, "Pa1": {"Vzz_1e21_V_per_m2": null}, "Pa2": {"Vzz_1e21_V_per_m2": null}, "S1": {"Vzz_1e21_V_per_m2": 1.96, "asymmetry": 0.07, "isotope": "33S", "quadrupole_coupling_size_MHz": 3.28, "highest_NQR_line_MHz": 1.64}, "S2": {"Vzz_1e21_V_per_m2": -2.34, "asymmetry": 0.27, "isotope": "33S", "quadrupole_coupling_size_MHz": 3.92, "highest_NQR_line_MHz": 1.99}, "S3": {"Vzz_1e21_V_per_m2": 3.33, "asymmetry": 0.05, "isotope": "33S", "quadrupole_coupling_size_MHz": 5.59, "highest_NQR_line_MHz": 2.8}, "S4": {"Vzz_1e21_V_per_m2": -1.84, "asymmetry": 0.38, "isotope": "33S", "quadrupole_coupling_size_MHz": 3.08, "highest_NQR_line_MHz": 1.58}, "S5": {"Vzz_1e21_V_per_m2": -3.14, "asymmetry": 0.07, "isotope": "33S", "quadrupole_coupling_size_MHz": 5.27, "highest_NQR_line_MHz": 2.64}}}, "ground_state": {"method": "r²SCAN", "program": "our DFT code", "energy_above_hull_meV_per_atom": 24, "magnetic_order": "ferrimagnetic", "kind_of_order_is_decided_in_this_method": false}, "notes_on_the_results": {"notes": ["In 10²¹ V/m², Vzz comes out as −18.6 (asymmetry 0.26) at Pa1 and −25.0 (asymmetry 0.61) at Pa2. That isn't given as a value, since the f shell may be partly filled, and this calculation can't be relied on for which of its orbitals are filled.", "At Ni, S1, S2, S3, S4 and S5, a coarser mesh of k-points may change the gradient by up to a quarter, or by 0.04 × 10²¹ V/m² where it is small.", "The remaining notes are on the crystal's structure and ground state.", "The magnetic order is undecided, since the lowest states are too close to rank with confidence.", "Spin–orbit coupling takes the ground state's density of states at the Fermi level from 0.48 to 0.61 per eV per atom."]}, "run_times": {"this_property": ["Our DFT code, r²SCAN single point with electric field gradients, 2 runs (18 atoms, spin-polarised): 4.1 min (375 k-points) and 4.3 min (640 k-points) on 16 vCPUs."]}}